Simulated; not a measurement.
{"formula": "MnPd6Pt5", "space_group": "Cmmm", "property": "magnetic ground state among collinear orders", "method": {"name": "r²SCAN", "program": "dft", "known_error": "On metals of V to Ni other than oxides and halides in our tests, it told rightly whether a magnet has a net moment or is an antiferromagnet in 82 of 96, made strong magnets' net moments 14% too large on average, and gave moments to 13 of 22 that have no magnetic order. Its competing phases and elements may have used any of our builds. Put on one zero, their energies agreed within 0.13 meV per atom in nine of ten, but about one magnetic run in fifty ended in another state."}, "notes": ["The moments are spins alone, and a site's is that within a sphere whose radius is about 0.4 of its atom's shortest bond.", "A label such as Pd1 counts that element's sites, in the structure's order.", "The values with spin–orbit coupling rest on a further run, with no atom moved and the spins started along c. All the others leave it out.", "Plain r²SCAN's moments in the antiferromagnetic metals that we tested were about right where the measured ones are large, but 1 to 2 μB too high where those are about 2 μB or less. Plain r²SCAN also gives moments, small or large, to many metals that have no magnetic order."], "caution": "Some of these results are doubtful; see the notes after them.", "values": {"magnetic_order": "antiferromagnetic", "kind_of_order_is_decided_in_this_method": false, "net_moment_μB_per_formula_unit": 0.0, "site_moments_μB": {"Mn": [4.13, -4.13], "Pd1": [0.16, -0.16], "Pd2": [0.13, -0.13], "Pt2": [0.16, -0.16]}, "with_spin_orbit": {"sizes_of_spin_moments_μB": {"Mn": 4.11, "Pd": 0.11, "Pt": {"from": 0.0, "to": 0.12}}}, "without_it_on_the_same_k_points": {"sizes_of_spin_moments_μB": {"Mn": 4.12, "Pd": 0.14, "Pt": {"from": 0.0, "to": 0.16}}}, "list_of_orders": [{"order": "parallel spins", "energy_meV_per_magnetic_atom": 0}, {"order": "the ground state's order (spins opposed in none of the Mn–Mn pairs at 3.92 Å, none at 6.19 Å and all at 7.83 Å)", "energy_meV_per_magnetic_atom": 3.8}, {"order": "spins opposed in half of the Mn–Mn pairs at 3.92 Å, 1/4 at 6.19 Å and none at 7.83 Å", "energy_meV_per_magnetic_atom": 17.7}, {"order": "spins opposed in all of the Mn–Mn pairs at 3.92 Å, half at 6.19 Å and none at 7.83 Å", "energy_meV_per_magnetic_atom": 18.1}]}, "structure": {"cell": {"a": 3.92, "b": 11.733, "c": 7.831}, "sites": [["Mn", "2a", 0, 0, 0], ["Pd", "4l", 0, 0.5, 0.2452], ["Pd", "8n", 0, 0.1666, 0.2465], ["Pt", "2d", 0, 0, 0.5], ["Pt", "4i", 0, 0.3368, 0], ["Pt", "4j", 0, 0.3356, 0.5]], "relaxed_in": "r²SCAN", "starting_structure": "a calculated one from the Alexandria database"}, "ground_state": {"method": "r²SCAN", "program": "dft", "energy_above_hull_meV_per_atom": 26}, "notes_on_the_results": {"notes": ["By their coarse meshes of k-points, the list's energies can be several meV off.", "The magnetic order is undecided, since the lowest states are too close to rank with confidence. One of them has a net moment of 6.1 μB per formula unit, and the values are for another. Spins are parallel out to 6.19 Å, and opposed in half of the Mn–Mn pairs at 7.84 Å and in none at 8.31 Å. The spins form alternating (001) layers, 7.8 Å apart.", "This is the lowest state found from seven collinear starts. The list's distances and energies, per Mn, are from rougher runs with fewer k-points, on the structure relaxed from parallel spins. With the full k-points, and relaxed only where that promised a gain, this state lies 1.2 meV per Mn below parallel spins. Relaxing this order promised next to no gain, so its structure is the one to which the parallel start relaxed. The list leaves out further states, from +18.3 up."]}}